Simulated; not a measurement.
{"formula": "MgZn2O3", "space_group": "Immm", "property": "band gap under pressure", "method": {"name": "r²SCAN, from cells of slightly less and more volume with the shape and atoms relaxed, at 0 K", "program": "dft", "known_error": "In our tests of r²SCAN on nine mostly stiff crystals without moments, the gap's dE/d ln V was on average 1.0 eV from the measured one and its dE/dP 7 meV per GPa, though a soft crystal's error per GPa can be many times that."}, "notes": ["The remaining notes are on the crystal's structure and ground state.", "The gap of an oxide of Zn, Cd, In or tetravalent Sn in r²SCAN is often half the real one."], "caution": "The crystal's structure or ground state is in some doubt; see the notes after the results.", "values": {"gap_slope_with_pressure_meV_per_GPa": 29.9, "gap_slope_with_log_volume_eV": -5.49, "least_direct_gap_slope_with_log_volume_eV": -6.39, "hydrostatic_bulk_modulus_GPa": 184}, "structure": {"cell": {"a": 3.007, "b": 4.246, "c": 9.005}, "sites": [["Mg", "2a", 0, 0, 0], ["Zn", "4i", 0, 0, 0.3324], ["O", "2d", 0.5, 0, 0.5], ["O", "4j", 0.5, 0, 0.1633]], "relaxed_in": "r²SCAN", "starting_structure": "a calculated one from the Alexandria database"}, "ground_state": {"method": "r²SCAN", "program": "dft", "energy_above_hull_meV_per_atom": 65, "band_gap_eV": 2.41, "magnetic_order": "none"}, "notes_on_the_results": {"notes": ["With 2% less and more volume (steps of 0.02 in ln V), and the shape and atoms relaxed, the pressure changes by +3.83 and −3.51 GPa, which is a bulk modulus of 184 GPa. Each 1% of volume changes a by 0.33%, b by 0.33% and c by 0.33%.", "The r²SCAN gap changes by +111 meV when squeezed and by −109 meV when stretched, so dE/d ln V is −5.49 eV and dE/dP is 29.9 meV per GPa.", "The least direct gap changes by +129 meV when squeezed and by −127 meV when stretched, so its dE/d ln V is −6.39 eV and its dE/dP is 34.8 meV per GPa.", "The remaining notes are on the crystal's structure and ground state.", "Another structure of this formula, one from Alexandria in space group Cc, lies 18 meV per atom below the crystal."]}, "run_times": {"this_property": ["r²SCAN relaxation in a fixed cell, 6 runs (6 atoms, 576 k-points): from 9 s (1 step) to 14 s (4 steps) on 4 vCPUs (AMD EPYC), summing to 70 s.", "r²SCAN single point with band energies, 3 runs (6 atoms, bands at 80 k-points): from 5 s to 6 s (both of those: 144 k-points) on 4 vCPUs (AMD EPYC), summing to 17 s.", "Together these used 5.8 vCPU-minutes."]}}